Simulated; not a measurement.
{"formula": "CrSb(PO4)2", "space_group": "P2_1/m", "property": "Bader charges", "method": {"name": "r²SCAN+U (U = 1 eV on Cr), with Bader's analysis of the density", "program": "our DFT code", "known_error": "In our tests on over 100 crystals, our DFT code's and VASP's mean charges of an element differed by 0.01 e in the median, and by about 0.3 e at most, in perchlorates, where our DFT code's match a calculation with all the electrons."}, "notes": ["Sites are numbered by element in the order of the structure's list, and are given only where an element's atoms differ by 0.05 e or more.", "A Bader charge is not an oxidation state: in a salt it's usually smaller, and in an alloy it also counts how the atoms share the space.", "Our own script averages the atoms' charges, and gives any maximum of the density on a bond between two like atoms of a non-metal or metalloid to those atoms.", "The values leave out spin–orbit coupling.", "The remaining notes are on the crystal's structure and ground state.", "In our tests on oxides, the gap in r²SCAN with a U missed measured ones by 0.5 eV on average, and was about as often too wide as too narrow.", "r²SCAN+U can choose the wrong magnetic order, or give one to a crystal that really has none."], "values": {"mean_charges_e": {"Cr": 1.98, "Sb": 2.14, "P": 3.87, "O": -1.48}, "charges_of_unlike_sites_e": {"O1": -1.49, "O2": -1.52, "O3": -1.53, "O4": -1.47, "O5": -1.45, "O6": -1.48}, "mean_basin_volumes_Å3": {"Cr": 8.1, "Sb": 17.4, "P": 2.8, "O": 14.4}}, "structure": {"cell": {"a": 4.828, "b": 5.802, "c": 10.993, "beta": 100.65}, "sites": [["Cr", "2e", 0.0476, 0.25, 0.3037], ["Sb", "2e", 0.4941, 0.25, 0.7704], ["P", "2e", 0.5609, 0.25, 0.126], ["P", "2e", 0.8854, 0.25, 0.5706], ["O", "2e", 0.2082, 0.25, 0.6126], ["O", "2e", 0.2805, 0.25, 0.1702], ["O", "2e", 0.5434, 0.25, 0.9904], ["O", "2e", 0.8181, 0.25, 0.4305], ["O", "4f", 0.2469, 0.5461, 0.8062], ["O", "4f", 0.244, 0.537, 0.3744]], "relaxed_in": "r²SCAN+U (U = 1 eV on Cr)", "starting_structure": "a calculated one from the Materials Project"}, "ground_state": {"method": "r²SCAN+U", "program": "our DFT code", "energy_above_hull_meV_per_atom": 83, "magnetic_order": "antiferromagnetic"}, "notes_on_the_results": {"notes": ["The basins leave out 3% of the cell, where the density is under 0.001 electrons per bohr³."]}, "run_times": {"this_property": ["Our DFT code, r²SCAN+U single point with Bader charges (48 atoms, 70 k-points, spin-polarised): 73 s on 16 vCPUs (AMD EPYC)."]}}